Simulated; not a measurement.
{"formula": "C7H6ClNO", "space_group": "P2_1/c", "property": "band gap", "method": {"name": "HSE06, without phonons or spin–orbit coupling, but for the values that name the coupling", "program": "dft", "known_error": ""}, "notes": ["Coordinates of k are in the reciprocal axes of the conventional cell."], "structure": {"cell": {"a": 3.761, "b": 13.737, "c": 12.707, "beta": 92.97}, "sites": [["C", "4e", 0.0365, 0.034, 0.2558], ["C", "4e", 0.0305, 0.6334, 0.4078], ["C", "4e", 0.0942, 0.1211, 0.2016], ["C", "4e", 0.142, 0.0236, 0.361], ["C", "4e", 0.2748, 0.1956, 0.2576], ["C", "4e", 0.3104, 0.1002, 0.4153], ["C", "4e", 0.3797, 0.1865, 0.3635], ["H", "4e", 0.0614, 0.195, 0.0472], ["H", "4e", 0.0899, 0.0261, 0.7865], ["H", "4e", 0.0929, 0.5446, 0.9006], ["H", "4e", 0.3941, 0.0925, 0.4977], ["H", "4e", 0.5164, 0.2465, 0.4032], ["H", "4e", 0.5038, 0.5396, 0.5749], ["O", "4e", 0.3397, 0.5938, 0.5553], ["N", "4e", 0.25, 0.5724, 0.451], ["Cl", "4e", 0.3836, 0.1963, 0.6952]], "relaxed_in": "r²SCAN+rVV10", "starting_structure": "a measured one from the Crystallography Open Database"}, "values": {"band_gap_eV": 3.99, "gap_type": "direct", "valence_top_at": "Γ", "conduction_bottom_at": "Γ", "least_direct_gap_eV": 3.99, "band_gap_with_spin_orbit_eV": 3.99}, "ground_state": {"method": "r²SCAN+rVV10", "program": "dft", "energy_above_hull_meV_per_atom": 399, "band_gap_eV": 3.18, "magnetic_order": "none"}, "notes_on_the_results": {"notes": ["The conduction bands are as low at a point near k = (0.06, 0, 0.06), to within 0.01 eV.", "Spin–orbit coupling doesn't change the gap in r²SCAN on this structure, and so is taken not to change HSE06's.", "The remaining notes are on the crystal's structure and ground state.", "Its volume ends 8% smaller than in the measured structure from which it began. The calculation leaves out thermal and zero-point expansion."]}, "run_times": {"this_property": ["HSE06 single point with band energies (64 atoms, 10 k-points, bands at 8 k-points): 21 s on 32 vCPUs (AMD EPYC).", "r²SCAN single point, 2 runs (64 atoms): 8 s (20 k-points) and 23 s (64 k-points) on 16 vCPUs.", "r²SCAN single point with band energies, 3 runs (64 atoms, 20 k-points): from 9 s (bands at 14 k-points) to 30 s (bands at 91 k-points) on 16 vCPUs (AMD EPYC), summing to 52 s.", "r²SCAN+SOC single point with band energies (64 atoms, 20 k-points, with a search for the band edges over many further k-points): 19 s on 16 vCPUs (AMD EPYC).", "Together these used 38 vCPU-minutes.", "Of these, the runs added for a study of the band edges with spin–orbit coupling (methods run: r²SCAN, r²SCAN+SOC) used 27 vCPU-minutes.", "A calculation may also rest on runs that weren't added for it."]}}